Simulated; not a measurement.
{"formula": "Fe3Ni4Pt", "space_group": "Pmma", "property": "Bader charges", "method": {"name": "r²SCAN, with Bader's analysis of the density", "program": "our DFT code", "known_error": "In our tests on over 100 crystals, our DFT code's and VASP's mean charges of an element differed by 0.01 e in the median, and by about 0.3 e at most, in perchlorates, where our DFT code's match a calculation with all the electrons."}, "notes": ["Sites are numbered by element in the order of the structure's list, and are given only where an element's atoms differ by 0.05 e or more.", "A Bader charge is not an oxidation state: in a salt it's usually smaller, and in an alloy it also counts how the atoms share the space.", "Our own script averages the atoms' charges, and gives any maximum of the density on a bond between two like atoms of a non-metal or metalloid to those atoms.", "Electrons between the atoms, as in an electride, count as an atom's unless the density has a maximum there.", "The values leave out spin–orbit coupling.", "The remaining notes are on the crystal's structure and ground state.", "r²SCAN puts the magnetic metals Cr, Fe and Co too low in energy beside many of their compounds, so one that has been made can seem unstable, most of all where that element is among its competing phases.", "r²SCAN can give a metal moments that are too large, or that the real one lacks, and can choose the wrong order."], "values": {"mean_charges_e": {"Fe": 0.46, "Ni": -0.13, "Pt": -0.88}, "charges_of_unlike_sites_e": {"Fe1": 0.5, "Fe2": 0.36, "Fe3": 0.53}, "mean_basin_volumes_Å3": {"Fe": 10.6, "Ni": 11.2, "Pt": 17.0}}, "structure": {"cell": {"a": 8.305, "b": 5.112, "c": 4.414}, "sites": [["Fe", "2a", 0, 0, 0], ["Fe", "2e", 0.25, 0, 0.3352], ["Fe", "2f", 0.25, 0.5, 0.338], ["Ni", "4h", 0, 0.2421, 0.5], ["Ni", "4k", 0.25, 0.249, 0.8248], ["Pt", "2b", 0, 0.5, 0]], "relaxed_in": "r²SCAN", "starting_structure": "a calculated one from the Alexandria database"}, "ground_state": {"method": "r²SCAN", "program": "our DFT code", "energy_above_hull_meV_per_atom": 51, "magnetic_order": "ferromagnetic"}, "run_times": {"this_property": ["Our DFT code, r²SCAN single point with Bader charges (16 atoms, 448 k-points, spin-polarised): 87 s on 16 vCPUs (Intel Xeon)."]}}